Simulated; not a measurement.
{"formula": "Nb2Se3", "space_group": "P3m1", "property": "optical response and colour of a metal", "method": {"name": "r²SCAN+rVV10", "program": "dft", "known_error": "In our tests on 21 metals, its reflectance near 633 nm missed the measured one by 4 percentage points in the median, but by 19 to 28 in copper, TiN and AuAl₂, and in an earlier test by 38 in VN."}, "notes": ["The spectrum is that of independent particles, without local fields or spin–orbit coupling. The free electrons' damping isn't calculated, but taken as 0.1 eV. The transitions between bands are smeared by 0.1 eV, and their lifetimes, which would smooth peaks and dips, are left out.", "A reflectance is a flat surface's at normal incidence, and the colour is that of its mirror reflection in daylight. They and ε are means over polarisations. The film is free-standing and has that mean ε, and the sunlight is AM1.5G. The sphere is far smaller than the wavelength, and a value for a range is a mean over photon energy.", "These are the figures of the magnetic order that is given, and can change much with that order. The plasma energy and colour can be far off if the moments are false. Local fields would change ε most for light polarised perpendicular to its layers.", "The lowest plasmon is taken as the first energy at which ε₁ rises through zero with an ε₂ under 2, or under 5 if that zero is sharp. The strongest peak of energy loss can lie far higher. Over 8 eV ε₁ often grazes zero, so the plasmon can be many eV wide, and another zero could have counted. Its energy hasn't been tested against measurement."], "caution": "The crystal's structure or ground state is in some doubt; see the notes after the results.", "structure": {"cell": {"a": 3.438, "c": 9.92}, "sites": [["Nb", "1a", 0, 0, 0], ["Nb", "1a", 0, 0, 0.3508], ["Se", "1b", "1/3", "2/3", 0.1703], ["Se", "1b", "1/3", "2/3", 0.8311], ["Se", "1c", "2/3", "1/3", 0.5179]], "relaxed_in": "r²SCAN+rVV10", "starting_structure": "a calculated one from the Materials Project"}, "values": {"unscreened_plasma_energy_of_free_electrons_eV": 2.26, "least_unscreened_plasma_energy_over_polarisations_eV": 0.87, "polarisation_of_plasmon_and_onset": "across c", "lowest_plasmon_eV": 21.06, "interband_onset_eV": null, "reflectance_percent": {"450 nm": 43, "550 nm": 38, "633 nm": 38, "650 nm": 38}, "permittivity_at_633_nm": {"ε1": 9.9, "ε2": 11}, "interband_ε2": {"0.5 eV": 54, "0.75 eV": 17, "1 eV": 11, "1.25 eV": 8.7, "1.5 eV": 9.7, "2 eV": 11, "3 eV": 16, "5 eV": 12}, "colour_CIELAB": {"L*": 68, "a*": 3, "b*": -5, "C*": 6}, "sunlight_absorbed_by_an_opaque_piece_percent": 57, "daylight_through_a_10_nm_film_percent": 36, "width_of_hyperbolic_range_eV": 0.12, "absorption_of_a_small_sphere_in_water_um2_per_um3": {"400 to 700 nm": 9.6, "700 to 1350 nm": 7.0}, "mean_interband_ε2_from_800_to_2500_nm": 15}, "ground_state": {"method": "r²SCAN+rVV10", "program": "dft", "energy_above_hull_meV_per_atom": 94, "magnetic_order": "ferromagnetic", "kind_of_order_is_decided_in_this_method": false}, "notes_on_the_results": {"notes": ["The free electrons' plasma energy is 2.26 eV (2.7 across c and 0.9 along c). The plasmon is given for light polarised across c, where the crystal conducts best. That polarisation's ε₁ first rises through zero at 0.23 eV, but with an ε₂ of 110 that is too damped to count as a plasmon. The lowest zero that is sharp, or has little loss, is the plasmon at 21.06 eV.", "Up to 8 eV, the mean ε₂ of the transitions between bands has local peaks of 17 at 2.9 eV and 12 at 5.0 eV. For light polarised across c, the ε₂ of the transitions between bands is already over 1 at 0.3 eV, the lowest energy that is looked at, so no onset is given. A clear window, in which it stays under 1 just above the plasmon, is looked for only where the plasmon lies under 5 eV.", "At 633 nm, depending on the polarisation, it reflects 36% across c and 44% along c, a contrast of 8 points.", "Between 0.5 and 5 eV, a small sphere of it in water absorbs with its most prominent peak at 1.19 eV, where its cross-section for each volume is 8.5 μm² per μm³ and ε is 0.67 + 9.4i for the polarisation that absorbs most. By 5 eV that cross-section has risen further, to 41. The sphere's plasmon needs ε₁ near −3.5 and a small ε₂.", "From 0.60 eV to 0.72 eV the crystal is hyperbolic: ε₁ is negative for one polarisation and positive for another, and in both larger in size than ε₂. The loss matters least at 0.68 eV, where ε is −29 + 27i across c and 21 + 9.7i along c. Its lower end is set by the negative ε₁, and just beyond it ε is −44 + 46i across c. Its upper end is set by the negative ε₁, and just beyond it ε is −23 + 23i across c.", "The remaining notes are on the crystal's structure and ground state.", "The crystal's relaxation moved far from the starting structure.", "Another structure of this formula, a measured one (COD 2107255) in space group P2_1/m, lies 65 meV per atom below the crystal.", "The magnetic order is undecided, since the lowest states are too close to rank with confidence. DFT often gives a metal weak moments that the real one lacks, so this one's may not be real."]}, "run_times": {"this_property": ["r²SCAN+rVV10 single point with independent-particle optics (5 atoms, 980 k-points, 78 bands, k·p interpolation between the k-points, spin-polarised): 2.6 min on 4 vCPUs (Intel Xeon)."]}}